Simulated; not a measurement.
{"formula": "SrAg2In5", "space_group": "Immm", "property": "relaxed structure and formation energy", "method": {"name": "r²SCAN", "program": "dft", "known_error": "On alloys and other crystals with few anions or none in our tests, it missed measured formation enthalpies by 0.05 eV per atom and volumes by 1.5% on average. Its competing phases and elements may have used any of our builds. Put on one zero, their energies agreed within 0.13 meV per atom in nine of ten, but about one magnetic run in fifty ended in another state."}, "notes": ["A learned potential took the relaxation's first steps, and DFT finished it. No distortion of lower symmetry was looked for, except any that an order of spins or orbitals brings, so the crystal may be unstable against one.", "The hull is built from a list of measured and predicted phases of these elements, in the same method. Most of those were relaxed by a learned potential and then loosely by DFT, which in a few left the potential's cell as it was.", "In our tests the cohesive energies of 22 transition metals missed by 0.4 eV per atom on average, and a compound carries its elements' errors in proportion.", "The states at the Fermi level are averaged over about 0.1 eV.", "A label such as In1 counts that element's sites, in the structure's order.", "The formation energy is relative to fcc Sr (ferromagnetic in r²SCAN, unlike the real metal; the moments lower that metal by about 8 meV per Sr atom), fcc Ag and tetragonal In.", "Our list of phases has no other structure of this formula, so none was compared."], "structure": {"cell": {"a": 4.453, "b": 8.169, "c": 11.058}, "sites": [["Sr", "2a", 0, 0, 0], ["Ag", "4j", 0.5, 0, 0.2439], ["In", "2d", 0.5, 0, 0.5], ["In", "8l", 0, 0.1913, 0.3548]], "relaxed_in": "r²SCAN", "before_relaxation": {"source": "a calculated one from the Alexandria database", "space_group": "Immm", "cell": {"a": 4.489, "b": 8.351, "c": 11.074}, "sites": [["Sr", "2a", 0, 0, 0], ["Ag", "4j", 0.5, 0, 0.2423], ["In", "2d", 0.5, 0, 0.5], ["In", "8l", 0, 0.1927, 0.3542]]}}, "values": {"formation_energy_eV_per_atom": -0.265, "energy_above_hull_meV_per_atom": 21, "cohesive_energy_eV_per_atom": 2.71, "band_gap_eV": 0.0, "states_at_fermi_level_per_eV_per_atom": 0.31, "unenhanced_sommerfeld_coefficient_mJ_per_K2_per_mol_of_atoms": 0.74, "density_g_per_cm3": 7.24, "volume_Å3_per_atom": 25.14, "magnetic_order": "none", "dimensions_of_bonding": 3, "is_polar": false, "nearest_neighbours_Å": {"Ag–In": 2.75, "Sr–Ag": 3.5}, "neighbours": {"Sr": "4 Ag at 3.50 Å and 10 In (8 at 3.73 and 2 at 4.08 Å)", "Ag": "7 In (2 at 2.75, 1 at 2.83 and 4 at 2.98 Å) and 2 Sr at 3.50 Å", "In1": "2 Ag at 2.83 Å (180° apart), 8 In at 3.16 Å and 2 Sr at 4.08 Å", "In2": "3 Ag (1 at 2.75 and 2 at 2.98 Å), 6 In at 3.13 to 3.35 Å and 2 Sr at 3.73 Å"}, "lowest_mixture_of_other_formulas": [{"formula": "Sr2AgIn12", "space_group": "P4/nbm", "share_of_atoms": 0.398, "formation_energy_eV_per_atom": -0.295, "structure_is_from": "Alexandria"}, {"formula": "SrAg6In6", "space_group": "Immm", "share_of_atoms": 0.394, "formation_energy_eV_per_atom": -0.208, "structure_is_from": "Alexandria"}, {"formula": "SrAgIn3", "space_group": "I4mm", "share_of_atoms": 0.208, "formation_energy_eV_per_atom": -0.415, "structure_is_by_analogy": true}], "energy_above_that_mixture_meV_per_atom": 21}, "notes_on_the_results": {"notes": ["The relaxed crystal is itself among the listed phases, one from Alexandria.", "No moments survive from a start with parallel spins."]}, "run_times": {"relaxation_and_ground_state": ["The learned potential PET-MAD, first guess at the structure, which DFT may not use (8 atoms): 16 s on 4 vCPUs (AMD EPYC).", "r²SCAN single point, 4 runs (8 atoms): from 7 s (192 k-points, light settings) to 23 s (540 k-points) on 4 vCPUs (AMD EPYC), summing to 54 s.", "r²SCAN relaxation, 2 runs (8 atoms): 7 s (192 k-points, 4 steps) and 13 s (540 k-points, 5 steps) on 16 vCPUs (AMD EPYC).", "r²SCAN single point with band energies (8 atoms, 288 k-points, bands at 193 k-points): 13 s on 16 vCPUs (AMD EPYC).", "Together these used 13 vCPU-minutes."]}}